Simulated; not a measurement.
{"step": "H2* → 2 H*", "covered_by": "CH2CHCH2*, 3 in the cell, or 3.0 a nm²", "face": "Rh(111)", "about": "Part of a network of reactions for the thermal atomic layer deposition of Rh on itself. The slab was cut from the crystal at rev-vdW-DF2's lattice (a = 3.811 Å), and is 6.6 Å thick, with its lowest 50% of atoms held. In rev-vdW-DF2's tests of this slab with Cl, CO and an adatom, a finer k-mesh than the energies' moved an energy of adsorption by up to 0.01 eV (0.6%), a wider cell (where the site was the same) by 0.04 eV (2.1%), and more held layers by 0.06 eV (3.0%), where the percentages are of those energies' mean size. The clean slab has no moment in rev-vdW-DF2, but r²SCAN+rVV10 has a magnetic state that is 3 meV an atom lower, which isn't used.", "method": "Plane-wave PAW DFT in our DFT code. rev-vdW-DF2 made the structures and vibrations, from starts that learned potentials proposed, and r²SCAN+rVV10, optB88-vdW and RPBE are single points on those structures. optB88-vdW is close kin to rev-vdW-DF2, so their agreement shows little. RPBE has no dispersion, so it binds large fragments too weakly, to the slab and to each other. A star marks what is adsorbed. Energies are electronic, with no zero-point energy unless they say so. PET-MAD ran with D3 dispersion. The slab is Rh64, with its lowest 32 atoms held, in a cell of 1.01 nm² by 22.5 Å, with a dipole correction. Its k-mesh is 2×2 shifted for structures and 3×3 shifted for energies, which are extrapolated from a Gaussian smearing of 0.2 eV. Each energy had a search for lower electronic states. rev-vdW-DF2's also tested for a magnet, and the other methods have spin only where it found one. In a bond or a structure the slab's atoms are marked (s) and the layer's (l), and z is from the slab's highest atom under the layer alone. Atoms count as bonded within 1.22 times the sum of their covalent radii plus 0.1 Å, and hollows of different stacking aren't told apart. Wavenumbers are with the slab held still, so by the reduced mass the stretch of a bond to one of its atoms is too low, by up to about half where that atom is much the lighter. The layer is held still too, so the stretch of a heavy atom's bond to one of its light atoms can be several times too low. The layer's copies are spectators, and whatever the equation names is added to them. Every structure has that same count, which stay whole on the slab but are arranged anew, and its energy is taken against the layer alone, as its own search arranged it, which needn't be the lowest way. What is added can squeeze the spectators into the rest of a small cell, which can cost more than on a wide face at this coverage. Only a metal atom that is added, bare or in a complex, may bond to spectators, and not if one of its ligands is their like. Any other bond to one counts as another species, and so as another step. Whether such a layer would form, or last at a process's temperature, isn't tested here. Each reactant and product is at its lowest found, in a cell of its own with the whole layer. But H2* was sought by landing the free molecule, so a lower form may lie behind a barrier. A path may pass through such a form, and the values still count from the given one.", "the_layer_alone_in_rev-vdW-DF2": {"copies_by_their_bonds": {"C to 1 Rh (×3)": 3}}, "search": "The learned potential PET-MAD began 18 scans and 40 guesses with the bonds half made, tried tops in 64 further arrangements of the spectators, and refined the lowest. DFT tried 3 of its lowest paths, and a lower one may exist. Moves between sites, of the spectators too, are taken to be faster than the step.", "known_errors": ["Against 15 barriers of small molecules on Ru, Rh, Ir and NiAl, derived from measurements (three are those of functionals that match molecular beams, one of them RPBE), the mean absolute error was 0.41 eV (46% of the mean size) in rev-vdW-DF2, 0.50 (55%) in r²SCAN+rVV10, 0.35 (39%) in optB88-vdW and 0.16 (18%) in RPBE. On average rev-vdW-DF2 put the 7 from the gas 0.56 eV (77%) too low, the 5 splittings on the surface 0.29 eV (31%) too low and the 3 recombinations 0.28 eV (22%) too high. In rev-vdW-DF2, 29 differences between them of over 0.2 eV (0.87 on average) were 58% off, and 86% had the right sign. So rev-vdW-DF2 missed our pass mark (0.2 eV and 25%, with differences under 50% off and 85% right in sign). RPBE met it. Trends between faces are barely tested. No measured case had a halogen, a precursor or a large ligand, or was on Mo or a silicide.", "That check is of clean faces. Among spectators only two values were checked, water's binding among O on Ru and CO's barrier to burning among O on Rh (with 0.44 of a layer, against the measured 0.5), and the mean absolute error was 0.18 eV (20% of the mean size) in rev-vdW-DF2, 0.33 (37%) in r²SCAN+rVV10, 0.18 (21%) in optB88-vdW and 0.27 (30%) in RPBE. These are too few for a pass.", "A lower arrangement may exist. A fragment that is no step's reactant has seldom had such a start.", "Of 161 random states and tops on covered faces, a search twice as long from another seed found one lower by over 0.1 eV for 29 (18%), by 1.12 eV at most, and only a higher one for 25. It found one for 1 of the 2 that had none.", "In 14 random cases with no spin in the narrower cells, VASP's r²SCAN+rVV10 gave the saddles' heights over their two ends within 0.008 eV of this program's on average (1.0% of their mean size), and 0.04 eV at worst."], "outcome": "The top is a saddle that was converged on DFT's forces, with a negative curvature along its mode. DFT relaxations from its two sides gave the structures before and after it. Those could stop at 0.05 eV/Å, so either may be a shelf and no true minimum. The H–H distance is already 1.03 Å in the minimum before this saddle, which is past what counts as a bond. DFT also followed that first stretch, and its top lies 0.03 eV lower in rev-vdW-DF2, though that is no converged saddle.", "top_above_the_reactants_eV": {"covered": {"rev-vdW-DF2": 0.0, "r²SCAN+rVV10": 0.0, "optB88-vdW": 0.02, "RPBE": 0.13, "range": "0.13 eV, of values near zero (0.02 eV without RPBE)"}, "clean": {"rev-vdW-DF2": 0.02, "r²SCAN+rVV10": 0.01, "optB88-vdW": 0.04, "RPBE": 0.03}}, "top_above_the_free_molecule_eV": {"covered": {"rev-vdW-DF2": -0.3, "r²SCAN+rVV10": -0.5, "optB88-vdW": -0.21, "RPBE": 0.15, "range": "0.65 eV, 224% of their mean size (0.29 eV without RPBE)", "signs": "differ, but only by RPBE's"}, "clean": {"rev-vdW-DF2": -0.45, "r²SCAN+rVV10": -0.64, "optB88-vdW": -0.35, "RPBE": -0.19}}, "top_above_the_products_eV": {"covered": {"rev-vdW-DF2": 0.7, "r²SCAN+rVV10": 0.75, "optB88-vdW": 0.66, "RPBE": 0.78, "range": "0.12 eV, 17% of their mean size (0.09 eV without RPBE)"}, "clean": {"rev-vdW-DF2": 0.59, "r²SCAN+rVV10": 0.63, "optB88-vdW": 0.57, "RPBE": 0.55}}, "reaction_energy_eV": {"covered": {"rev-vdW-DF2": -0.7, "r²SCAN+rVV10": -0.75, "optB88-vdW": -0.64, "RPBE": -0.65, "range": "0.11 eV, 16% of their mean size (0.11 eV without RPBE)", "signs": "agree"}, "clean": {"rev-vdW-DF2": -0.57, "r²SCAN+rVV10": -0.62, "optB88-vdW": -0.53, "RPBE": -0.53}}, "rise_of_the_top_from_the_clean_face_eV": {"rev-vdW-DF2": 0.14, "r²SCAN+rVV10": 0.14, "optB88-vdW": 0.15, "RPBE": 0.34, "range": "0.20 eV, 104% of their mean size (0.01 eV without RPBE)", "signs": "agree"}, "entrance": "PET-MAD pressed the molecule through the layer onto the slab and lifted it off in several ways, and DFT relaxed only the highest point of the lowest one or two, with the height of its centre held and springs that keep its bonds from stretching far, which can raise it. A point whose layer then moved by over 0.8 Å is passed over, so the easiest way in may be lower. It lay 4.1 Å from the slab, and at -0.07 eV against the free molecule in rev-vdW-DF2. So no clear barrier over the gas was seen, but the potential may hide one further in.", "rates": {"about": "By transition-state theory, at kT/h over the highest in free energy of the top and the two sides, with no tunnelling, diffusion or count of equivalent paths. Where two fragments meet, a constant is per site, and is to be multiplied by both coverages. The adsorbate's atoms vibrate harmonically on a rigid slab, with imaginary modes and those under 50 cm⁻¹ raised to that, which understates the entropy of what is loosely bound. They leave out the layer's own vibrations and the entropy of its arrangements.", "°C": [200, 300, 400], "forward": {"rev-vdW-DF2_zero_point_change_to_the_top_eV": -0.03, "rev-vdW-DF2_prefactor_over_the_top_at_300_°C_per_s": "4.9e+12", "log10_rate_constant_per_s": {"rev-vdW-DF2": [13.0, 13.0, 12.9], "r²SCAN+rVV10": [13.0, 13.0, 13.0], "optB88-vdW": [12.8, 12.8, 12.8], "RPBE": [11.7, 11.9, 12.0], "range": [1.3, 1.1, 1.0], "range_without_RPBE": [0.2, 0.2, 0.2]}}, "backward": {"rev-vdW-DF2_zero_point_change_to_the_top_eV": -0.02, "rev-vdW-DF2_prefactor_over_the_top_at_300_°C_per_s": "3.3e+13", "log10_rate_constant_per_s": {"rev-vdW-DF2": [6.2, 7.5, 8.5], "r²SCAN+rVV10": [5.6, 7.1, 8.2], "optB88-vdW": [6.6, 7.9, 8.8], "RPBE": [5.3, 6.9, 7.9], "range": [1.3, 1.0, 0.9], "range_without_RPBE": [1.0, 0.8, 0.6]}}, "from_the_gas": {"about": "Of an ideal gas that is trapped at every collision, and then either leaves or takes this step, on 15 sites a nm². It assumes a free way to where the path begins, which may be a ready hole in the layer, so the real chance may be orders of magnitude lower.", "collisions_per_site_and_s_at_10_Pa": [57000.0, 52000.0, 48000.0], "log10_chance_per_collision_if_the_way_in_is_free": {"rev-vdW-DF2": [0.0, 0.0, -0.1], "r²SCAN+rVV10": [0.0, 0.0, 0.0], "optB88-vdW": [-0.1, -0.2, -0.3], "RPBE": [-3.2, -2.9, -2.6], "range": [3.2, 2.9, 2.6], "range_without_RPBE": [0.1, 0.2, 0.3]}}}, "in_rev-vdW-DF2": {"apart": {"H2*": "H to 1 Rh (×2)", "H*": "H to 3 Rh"}, "along_the_path": {"before": {"eV_against_the_top_on_the_structures_mesh": -0.03, "parting_H1–H2_Å": 1.03, "bonded": "H to 1 Rh (×2)"}, "top": {"eV_against_the_top_on_the_structures_mesh": 0.0, "parting_H1–H2_Å": 0.99, "bonded": "H to 1 Rh (×2)"}, "after": {"eV_against_the_top_on_the_structures_mesh": -0.69, "parting_H1–H2_Å": 2.71, "bonded": "H to 3 Rh (×2)"}}, "at_the_top": {"bonds_to_the_slab_Å": {"H1–Rh(s)": [1.65], "H2–Rh(s)": [1.66]}, "own_bonds_Å": {"H1–H2": 0.99}, "bader_charge_e": -0.01, "bader_charges_e": {"H1": -0.01, "H2": 0.0}, "work_function_eV": {"the_layer_alone": 4.13, "with_it": 4.12}, "wavenumbers_cm-1": "177i 221 314 602 1828 2089", "to_the_nearest_spectators_Å": ["H1–H(l) 2.40", "H1–H(l) 3.57", "H2–H(l) 3.69"], "structure_Å": "H1 0.00 0.00 1.56; H2 0.91 0.35 1.43; Rh(s) 0.23 0.12 -0.06; H(l) -2.17 -0.55 2.42; H(l) -0.21 -3.48 2.31; H(l) 3.83 -1.68 2.43"}}, "doubts": ["Some of these results are doubtful; see the notes after them."], "notes_on_the_results": {"doubts": ["In rev-vdW-DF2 2 of 4 starts of H2* didn't stay as they were. The lowest of those became 2 H*, 0.59 eV below the given state, which may be short-lived.", "On PET-MAD 6 of 56 starts of H2* broke up, so it may split where it reaches the slab, as most of those starts put it in a ready hole in the layer. Its state is only the lowest that stayed whole.", "On PET-MAD 30 of 40 starts of H2* on the clean face broke up, so it may split as it lands. Its state is only the lowest that stayed whole."]}, "run_times": ["a search for a fragment's layers with the learned potential PET-MAD (136 atoms): 3,012 s on 16 vCPUs (AMD EPYC).", "anneals by molecular dynamics, and relaxations with a learned potential, and not DFT (88 atoms): 107 s on one shared H100.", "relaxations with a learned potential, and not DFT (88 atoms): 1 s on one shared H100.", "rev-vdW-DF2 relaxation of a slab in our DFT code, 5 runs (88 atoms): 66 to 105 s each on 16 vCPUs (AMD EPYC).", "rev-vdW-DF2 single point on a slab in our DFT code, with a search for lower electronic states, 4 runs (88 to 90 atoms): 24 to 874 s each on 16 vCPUs (AMD EPYC, Intel Xeon).", "a search for a fragment's poses with the learned potential PET-MAD (66 atoms): 152 s on 16 vCPUs (AMD EPYC).", "a search for a step's saddles with the learned potential PET-MAD, 2 runs (66 to 90 atoms): 531 to 1,245 s each on 16 vCPUs (AMD EPYC).", "a search for a fragment's poses among spectators with the learned potential PET-MAD (90 atoms): 561 s on 16 vCPUs (AMD EPYC).", "rev-vdW-DF2 search for a saddle and its ends in our DFT code, with the learned potential PET-MAD choosing the steps, 2 runs (90 atoms): 489 to 872 s each on 16 vCPUs (AMD EPYC, Intel Xeon).", "r²SCAN+rVV10 single point on a slab in our DFT code, with a search for lower electronic states, 2 runs (88 to 90 atoms): 127 to 163 s each on 16 vCPUs (AMD EPYC).", "optB88-vdW single point on a slab in our DFT code, with a search for lower electronic states, 2 runs (88 to 90 atoms): 59 to 74 s each on 16 vCPUs (AMD EPYC).", "RPBE single point on a slab in our DFT code, with a search for lower electronic states, 2 runs (88 to 90 atoms): 41 to 62 s each on 16 vCPUs (AMD EPYC, Intel Xeon).", "rev-vdW-DF2 force constants of an adsorbate by finite differences in our DFT code (90 atoms): 133 s on 16 vCPUs (AMD EPYC)."]}